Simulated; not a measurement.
{"property": "adsorption energy beyond DFT", "adsorbate": "pyridine", "adsorbate_name": "pyridine", "adsorbate_formula": "C5H5N", "surface": "TiN(111), with a full layer of O in the places of the next N", "series": ["Adsorption of aromatic rings on TiN(111), with a full layer of O in the places of the next N, changing the ring", "Adsorption of pyridine on TiN(111), changing how the surface is ended"], "definition": "The energy of the slab with one adsorbate, less those of the relaxed clean slab and the free adsorbate, so that a negative one means binding. It has no zero-point, thermal or spin–orbit term.", "slab": "The slab was cut from the bulk crystal, with 7 atomic layers, of which 4 are Ti. The lowest 3 are held at the bulk's places. A held layer of O covers its back. Its cell has 48 Ti, 36 N and 24 O, and one adsorbate on one side, which is 1.08 per nm².", "structures": "A value beyond DFT is from single points on r²SCAN+rVV10's lattice and structures, and not at its own minimum. The structure with the adsorbate is the lowest found in which it stays whole, from poses that learned potentials proposed. Its N is bonded to 1 Ti of the surface. Within the slab 3 Ti–N bonds opened.", "methods": {"RPA": "Exact exchange and the RPA's correlation on PBEsol's orbitals, with PAW, cutoffs of 570 eV for the orbitals and 200 eV for the response, and the DFT code's own corrections for that cutoff and for the mesh. It takes the whole slab, without spin, in a cell 28 Å high, with a shifted 2×2 mesh, and the free adsorbate in a box. The slab has Fermi–Dirac smearing of 0.1 eV.", "the functionals": "Plane-wave PAW DFT, with a dipole correction and Gaussian smearing of 0.2 eV, extrapolated to none. r²SCAN+rVV10 relaxed the slabs at a cutoff of 570 eV with a shifted 2×2 mesh, and their energies are single points with a shifted 3×3 mesh. rev-vdW-DF2 and vdW-DF2 each relaxed the lowest structure and its references again, with no search of its own (so a looser form may be lower in it) and with the slab scaled to its own lattice, at 510 eV (570 for vdW-DF2). The free adsorbate is in a box, at Γ with 0.01 eV of smearing, relaxed from a conformer that the learned potential OrbMol chose. The DFT code's cutoffs are the middle of a smooth edge, and its single points have its search for lower electronic states. The slab's runs have no spin."}, "known_errors": {"beyond DFT": "This sort of face and adsorbate is unchecked against measurements. In tests of convergence alone, a finer mesh or a higher response cutoff moved the RPA by 0.01 eV (1%) on average.", "the functionals": "This sort of face wasn't checked against measurements. On others r²SCAN+rVV10 mostly bound small adsorbates too strongly, with mean errors of 23% for atoms, radicals and CO on bare metals, 31% for other molecules there and 41% on bare conducting compounds. Against the RPA on its own structures, on Cu, Ru, Mo and TiN, r²SCAN+rVV10 bound molecules more strongly by 0.42 eV on average (44%, in 38 cases), and atoms and radicals by 0.45 eV (12%, in 17). rev-vdW-DF2 did so by 21% and 13%. In 70 random cases, two searches that were at least as thorough as this one differed by over 0.05 eV in five (by up to 1.2 eV, or about 50%), and in a sixth only one of them found a minimum with the molecule whole. So a lower structure is missed in a few per cent or more. In 25 cases, 1.3 to 2 times the area moved the energy by 0.02 eV on average (1%), and 0.19 at most. On ten metallic faces two more held layers moved CO's and O's energies by 0.06 eV on average (2%), and by 0.13 at most."}, "notes": ["The full, ordered layer is an idealised ending."], "adsorption_energy_eV": {"RPA": -0.68, "r²SCAN+rVV10": -0.89, "rev-vdW-DF2": -0.79, "vdW-DF2": -1.38}, "agreement": "All the methods agree on the sign.", "structure": {"about": "In Å, from the slab's nearest atom, with z along the outward normal.", "cell_ang": [[10.347, 0.0, 0.0], [-5.174, 8.961, 0.0], [0.0, 0.0, 30.0]], "adsorbate": ["C 0.03 0.35 4.83", "C 0.63 1.31 4.02", "C 0.60 1.15 2.65", "N 0.01 0.08 2.08", "C -0.57 -0.86 2.86", "C -0.57 -0.75 4.23", "H 0.04 0.46 5.90", "H 1.11 2.19 4.44", "H 1.04 1.87 1.97", "H -1.03 -1.69 2.34", "H -1.05 -1.52 4.83"], "nearest_atoms_of_the_slab": ["Ti 0.00 0.00 0.00", "O -0.90 -1.55 -0.23", "O 1.73 3.00 -0.36", "O -0.89 1.56 -0.26", "O 1.80 0.01 -0.25", "Ti 0.03 2.98 -1.40", "Ti 2.57 1.51 -1.40", "O -3.45 -3.00 -0.38", "O -0.87 -4.49 -0.38", "O -3.45 0.01 -0.37", "N 0.89 1.54 -2.58", "N -1.75 0.01 -2.57", "N 0.89 -1.51 -2.57"]}, "run_times": ["the RPA on PBEsol's orbitals, in the DFT code, 2 runs (108 to 119 atoms): 216 to 232 s each on one H200.", "the RPA on PBEsol's orbitals, for the free adsorbate, in the DFT code (11 atoms): 29 s on one H200."]}